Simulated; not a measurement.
{"formula": "Ti2Co2Sn", "space_group": "R-3m", "property": "plasma frequency and Fermi velocity", "method": {"name": "r²SCAN", "program": "The DFT code and BoltzTraP2 26.3.1", "known_error": "In our tests on 28 metals, its plasma frequencies missed the measured ones by 13% in the median and were mostly too high, most of all in the magnets Fe and FeSn, at 1.7 and 2.6 times the measured."}, "notes": ["BoltzTraP2 interpolated the bands from 280 irreducible k-points. The sums over the Fermi surface are at 300 K, without spin–orbit coupling. The plasma frequency is Drude's, unscreened. All electrons are taken to have one mean free path λ, which isn't calculated. Correlations that make electrons heavier are left out.", "These are the figures of the magnetic order that is given, and can change much with that order.", "The remaining notes are on the crystal's structure and ground state.", "r²SCAN puts the magnetic metals Cr, Fe and Co too low in energy beside many of their compounds, so one that has been made can seem unstable, most of all where that element is among its competing phases.", "r²SCAN can give a metal moments that are too large, or that the real one lacks, and can choose the wrong order."], "values": {"plasma_frequency_eV": 3.41, "rms_fermi_velocity_1e5_m_per_s": 3.26, "resistivity_times_mean_free_path_1e-16_ohm_m2": 14.5, "lowest_plasma_frequency_eV": 3.29, "highest_plasma_frequency_eV": 3.48, "resistivity_times_mean_free_path_along_best_axis_1e-16_ohm_m2": 13.4, "resistivity_times_mean_free_path_along_worst_axis_1e-16_ohm_m2": 17.3, "spin_polarisation_of_current_percent": 3}, "structure": {"cell": {"a": 4.293, "c": 13.65}, "sites": [["Ti", "6c", 0, 0, 0.2127], ["Co", "6c", 0, 0, 0.4072], ["Sn", "3a", 0, 0, 0]], "relaxed_in": "r²SCAN", "starting_structure": "a calculated one from the Alexandria database"}, "ground_state": {"method": "r²SCAN", "program": "dft", "energy_above_hull_meV_per_atom": 91, "magnetic_order": "ferrimagnetic"}, "notes_on_the_results": {"notes": ["The plasma frequency is 3.48 eV in the ab plane and 3.29 along c, with a root mean square of 3.41.", "The resistivity times λ is 13.4 × 10⁻¹⁶ Ω m² in the ab plane and 17.3 along c, with a harmonic mean of 14.5.", "The mean plasma frequency is 2.45 eV for the majority spin and 2.37 eV for the minority spin, which add in squares. In these sums the two spins have 0.30 and 0.31 states per eV and atom, with root-mean-square velocities of 3.32 and 3.20 × 10⁵ m/s. With one relaxation time, the current's spin polarisation is 3%, in favour of the majority spin."]}, "run_times": {"this_property": ["r²SCAN single point with band energies, 3 runs (5 atoms, 1,600 k-points, spin-polarised): from 12 s (bands at 146 k-points) to 19 s (bands at 280 k-points) on 16 vCPUs (AMD EPYC), summing to 45 s.", "BoltzTraP2, band interpolation and Boltzmann transport, 2 runs (5 atoms, 6 bands): 5 s (146 irreducible k-points) and 5 s (280 irreducible k-points) on 4 vCPUs (AMD EPYC).", "Together these used 13 vCPU-minutes."]}}